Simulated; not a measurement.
{"formula": "Ca3Rh3Zn", "space_group": "Cmcm", "property": "electric field gradients and quadrupole couplings", "method": {"name": "r²SCAN", "program": "dft", "known_error": "In our tests on 74 crystals, 83 quadrupole couplings of various elements lay typically 10% from the measured ones, and within 25% four times in five, though small ones can be far off."}, "notes": ["The gradients are for atoms at rest. Vzz is the tensor's principal value of largest size. A coupling is the size of eQVzz/h, for the isotope's tabulated quadrupole moment Q (Stone, IAEA, INDC(NDS)-0833, 2021). A site's number counts its element's sites in the structure's order."], "values": {"sites": {"Ca1": {"Vzz_1e21_V_per_m2": 0.87, "asymmetry": 0.11, "isotope": "43Ca", "quadrupole_coupling_size_MHz": 0.854, "highest_NQR_line_MHz": 0.183}, "Ca2": {"Vzz_1e21_V_per_m2": -2.8, "asymmetry": 0.52, "isotope": "43Ca", "quadrupole_coupling_size_MHz": 2.76, "highest_NQR_line_MHz": 0.576}, "Rh1": {"Vzz_1e21_V_per_m2": 6.02, "asymmetry": 0.12}, "Rh2": {"Vzz_1e21_V_per_m2": 8.37, "asymmetry": 0.79}, "Zn": {"Vzz_1e21_V_per_m2": 8.92, "asymmetry": 0.8, "Vzz_axis": "at 90° to its shortest bond (to Rh)", "isotope": "67Zn", "quadrupole_coupling_size_MHz": 26.3, "highest_NQR_line_MHz": 7.19}}}, "structure": {"cell": {"a": 4.197, "b": 10.405, "c": 13.405}, "sites": [["Ca", "4c", 0, 0.0039, 0.25], ["Ca", "8f", 0, 0.2867, 0.1061], ["Rh", "4c", 0, 0.7032, 0.25], ["Rh", "8f", 0, 0.4267, 0.5885], ["Zn", "4a", 0, 0, 0]], "relaxed_in": "r²SCAN", "starting_structure": "a calculated one from the Alexandria database"}, "ground_state": {"method": "r²SCAN", "program": "dft", "energy_above_hull_meV_per_atom": 1, "magnetic_order": "none"}, "notes_on_the_results": {"notes": ["At Ca1, Ca2, Rh1 and Rh2, a coarser mesh of k-points may change the gradient by up to a quarter, or by 0.04 × 10²¹ V/m² where it is small."]}, "run_times": {"this_property": ["r²SCAN single point with electric field gradients, 2 runs (14 atoms): 15 s (324 k-points) and 24 s (648 k-points) on 16 vCPUs (AMD EPYC)."]}}